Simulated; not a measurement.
{"defect": "a regular Si atom, as a place where a carrier may trap itself", "place": "1.9 Å into the amorphous SiO₂ from interface 1, Si(001) under SiO₂", "stack": "SiO₂ on Si(001) (model 4)", "series": ["regular sites of one stack as traps, in a stack of SiO₂ on Si(001) (model 4)"], "model": "The clean cell has 280 atoms and is 11.5 × 11.5 Å in the plane. It repeats 18 Å of Si and 16 Å of amorphous SiO₂, with no vacuum. In the plane the Si has r²SCAN's lattice constant (a = 5.444 Å). The film is one small, fully bonded network of about 2.2 g/cm³, which stands in for the glass. The channel's atoms with one, two and three bonds to O number 1, 5 and 6 at interface 1, and 3, 2 and 6 at interface 2. The cell is one of 48 networks that were annealed by switching bonds under a model of springs, with six H atoms on chosen sorts of site. The learned potential PET-MAD relaxed the lowest, and r²SCAN chose among eight for a low energy, a clean gap, a small field in the channel and a usual density. The cell was aged until 47 anneals and pushes with PET-MAD proposed nothing that r²SCAN put 0.01 eV lower. r²SCAN then relaxed its atoms and its period. A real interface has many local structures, and this is only one.", "method": "Plane-wave PAW DFT in our DFT code, with waves that fade out about a cutoff of 510 eV and end at 561, the one k-point (¼, ¼, ¼) and 0.01 eV of Gaussian smearing. The meta-GGA r²SCAN and the screened hybrid HSE06 each relaxed all the atoms, at a fixed lattice. The learned potential PET-MAD, which knows no charge, relaxed 40 starts near this site and proposed 8 forms. Rough neutral single points, and then the relaxed states' orbitals, suggested which charges could be stable with the Fermi level between about -1.6 and 2.7 eV on HSE06's scale below. No charge past ±4 was tried, nor past ±2 in a cell that differs from the clean one only by an O atom or an added H. r²SCAN relaxed the likeliest forms, and some that were built by rule, with the charge 0 or −1. In each charge that it held, it also relaxed any new form among the lowest two that another learned potential found from those forms and 32 or more distortions. That search had two rounds, whose starts and forms are counted together, repeats included. The second had more and other distortions, and handed up to twice as many forms to r²SCAN. HSE06 relaxed the lowest of them and further starts, with the charge 0 or −1. Each charge's lowest state was then solved again, in every functional, with a free spin and a search for lower electronic states. A charge counts only if it stays at the defect. Its periodic images are removed by this study's own solution of Komsa and Pasquarello's model, with a Gaussian charge and a fitted dipole between layers of calculated permittivity, lined up at the far atoms. As a check, HSE06 relaxed each state again in a cell of twice the area, without that search. A layer's band edges are calculated apart, in the same functional on a k-mesh, and lined up by the potential at its inner atoms. They are the bulk material's, and lack a thin layer's confinement, though a monolayer's are those of the lone sheet. A crystal's have r²SCAN's shift from spin–orbit coupling, which nothing else has, and a glass's lie in the tails of its bands. No energy has vibrations or temperature.", "known_errors": "Against 10 measured levels of dangling bonds at Si and SiC under SiO₂, HSE06 was 0.58 eV off on average (28% of the gap). That failed our check, as it did no better between like cases than predicting no change. On Si its +1/0 levels were on average 0.31 eV too low (28%), and its 0/−1 levels 0.13 eV too high (12%). On SiC those of a C adatom over a second-layer C, which may not be the measured centre, were 2.01 eV too high (62%). Against 46 measured levels of main-group defects in bulk crystals, placed in the middle of such stacks' channels, HSE06 gave a value for 43, and was 0.13 eV off on average (7% of the gap). That missed our marks, but beat predicting no change between like cases. Against 24 measured levels of transition metals placed likewise, HSE06 was 0.18 eV off on average (13% of the gap). That passed our check. Against 9 measured levels in insulators, which are less surely assigned, HSE06 gave a value for 7, and was 0.54 eV off on average (8% of the insulator's calculated gap), mostly too low. That missed our marks, but beat predicting no change between like cases. Against 36 measured valence offsets at insulators, HSE06 was 0.73 eV off on average (36% of their size), mostly too low. That missed our marks, but beat predicting no change between like cases. HSE06's isotropic hyperfine couplings were a median of 22% from 9 measured ones. That missed our marks, but beat predicting no change between like cases. This stack's HSE06 barrier for holes from Si into amorphous SiO₂, as a mean over its interfaces, is 0.81 eV (18%) under the median of 4 laboratories' measurements. This stack's HSE06 barrier for electrons from the valence edge of Si into amorphous SiO₂, as a mean over its interfaces, is 0.43 eV (10%) under the median of 2 laboratories' measurements. A 4×4 k-mesh moved r²SCAN's formation energies of seven defects by up to 0.03 eV (about 1%) in a stack on Si that is 12 Å wide, and a Si vacancy's by 0.18 eV (about 5%) in one of 11 Å. The search for forms had one round unless the method says two, and it can miss a lower one, above all in a glass. After one round, a harder search put some charge over 0.1 eV lower in r²SCAN in 18 of 70 random defects, by 0.55 eV on average (19% of those formation energies) and up to 1.3. After two, a third round did so in 8 of 50 others, by 0.47 eV on average (23% of those formation energies) and up to 1.0. A state with fewer than two unpaired electrons had our DFT code's light search for lower electronic states, and its standard one lowered none of 180 such states. In 139 defects, VASP's r²SCAN levels on the same structures differed by 0.02 eV on average (0.8% of the first layer's HSE06 gap).", "notes": ["The clean stack has this site as it stands, so the formation energies are only those of charging or reshaping it.", "None of the other charges that were tried gave HSE06 a deep level in that range. This cell can't show a shallow level.", "The defect may have further levels in its own layer's wider gap, since a charge whose orbital lies in the bands of Si can't be kept on it here."], "conventions": "Edges, levels and orbitals count from each functional's own valence edge of Si, where that layer comes nearest to the defect. A formation energy has the Fermi level there. Atoms keep their numbers in the clean stack. The near atoms' places count from the defect's centre, with z across the layers. Each is at its periodic image nearest that, so a bond may cross the cell's edge. An IAO charge is an atom's charge in our DFT code's intrinsic atomic orbitals.", "the_site_in_the_clean_stack_in_HSE06": {"atoms": [{"atom": "Si141", "bonds_angstrom": ["O 1.601", "O 1.615", "O 1.622", "O 1.622"], "bond_angles_degrees": [102.4, 102.9, 107.7, 108.3, 114.7, 121.5], "iao_charge": 1.84}]}, "band_edges_eV": {"HSE06": {"Si": {"valence": 0.0, "conduction": 1.13}, "amorphous SiO₂": {"valence": -3.44, "conduction": 4.03}}, "HISS": {"Si": {"valence": 0.0, "conduction": 1.41}, "amorphous SiO₂": {"valence": -3.91, "conduction": 4.63}}, "TASK": {"Si": {"valence": 0.0, "conduction": 1.0}, "amorphous SiO₂": {"valence": -3.28, "conduction": 5.21}}, "r²SCAN": {"Si": {"valence": 0.0, "conduction": 0.76}, "amorphous SiO₂": {"valence": -2.85, "conduction": 3.52}}, "G₀W₀ from HSE06, in the bulk crystal, on HSE06's scale, with no like correction to the defect's levels": {"known_error": "G₀W₀'s edges aren't shown to be better than the hybrids'. It has no vertex terms or vibrations, its gap of Si is 1.41 eV, or 26% over the 1.12 measured at room temperature, and a start from r²SCAN made seven crystals' gaps 6 to 15% narrower.", "Si": {"valence": -0.55, "conduction": 0.86}}}, "lowest held charges as the Fermi level rises through the gap of Si": {"HSE06": ["0"], "HISS": ["0"], "TASK": ["0"], "r²SCAN": ["0"]}, "charge_states": [{"charge": "0", "formation_energy_eV": {"HSE06": 0.0, "HISS": 0.0, "r²SCAN": 0.0}, "in_HSE06": {"net_spin_moment_mu_B": 0, "atoms": [{"atom": "Si141", "bonds_angstrom": {"O245": 1.601, "O264": 1.615, "O270": 1.622, "O275": 1.622}, "bond_angles_degrees": [102.3, 102.8, 107.7, 108.3, 114.8, 121.5], "iao_charge": 1.84, "iao_charge_in_the_clean_stack": 1.84}], "largest_move_of_a_host_atom_angstrom": {"within 5 Å": 0.0, "beyond": 0.01}, "included_correction_for_periodic_images_eV": 0.0, "near_atoms_angstrom": {"Si141": [0.0, 0.0, 0.0], "O245": [1.45, -0.55, 0.39], "O264": [-0.45, 1.34, 0.79], "O270": [-0.97, -1.21, 0.47], "O275": [0.06, 0.49, -1.54], "Si123": [-0.95, -2.03, 1.91], "Si114": [-0.63, 2.92, 0.5], "Si133": [0.85, 0.3, -2.95], "Si131": [2.98, -0.38, 0.78], "H124": [0.41, -2.42, 2.28], "O266": [1.37, -1.22, -2.86], "O197": [-1.54, -1.03, 3.05], "O233": [3.12, 1.03, 1.57], "O206": [0.83, 3.58, 0.34], "O278": [-1.47, 3.3, -0.8], "O230": [-2.6, 1.54, -2.23], "O177": [3.86, -0.43, -0.57]}}, "change of HSE06's formation energy in a cell of twice the area, eV": 0.0}], "charges_tried_and_not_held": {"HSE06": {"−1": "an electron lay in the stack's own empty states, wholly or in part"}, "r²SCAN": {"−1": "an electron lay in the stack's own empty states, wholly or in part"}}, "run_times": ["r²SCAN relaxation in our DFT code (280 atoms): 58 s on 16 vCPUs (AMD EPYC).", "search of the defect's forms with the learned potential PET-MAD, 2 runs (280 atoms): 270 to 312 s each on 16 vCPUs (AMD EPYC, Intel Xeon).", "r²SCAN single point with a search for lower states in our DFT code (280 atoms): 129 s on 16 vCPUs (AMD EPYC).", "r²SCAN rough single points on the proposed forms in our DFT code, 2 runs (280 atoms): 136 to 159 s each on 16 vCPUs (AMD EPYC 9755).", "r²SCAN relaxation in our DFT code, 3 runs (280 atoms): 10 to 21 s each on one H100.", "relaxations with a learned potential, and not DFT, 2 runs (280 atoms): 5 to 16 s each on one shared H100.", "r²SCAN single point with a search for lower states in our DFT code (280 atoms): 12 s on one H100.", "HSE06 relaxation in our DFT code (280 atoms): 356 s on 16 vCPUs (AMD EPYC).", "HSE06 single point with a search for lower states in our DFT code, 2 runs (280 atoms): 36 to 40 s each on one H100.", "HSE06 relaxation in our DFT code, 3 runs (280 to 560 atoms): 15 to 57 s each on one H100.", "HISS single point with a search for lower states in our DFT code (280 atoms): 50 s on one H100.", "HISS single point with a search for lower states in our DFT code (280 atoms): 61 s on one H200.", "TASK single point with a search for lower states in our DFT code (280 atoms): 12 s on one H100.", "TASK single point with a search for lower states in our DFT code (280 atoms): 126 s on 16 vCPUs (AMD EPYC).", "HSE06 relaxation in our DFT code (560 atoms): 38 s on one H200."]}